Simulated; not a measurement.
{"formula": "RhPt12Cu3", "space_group": "P4/mmm", "property": "plasma frequency and Fermi velocity", "method": {"name": "r²SCAN", "program": "The DFT code and BoltzTraP2 26.3.1", "known_error": "In our tests on 28 metals, its plasma frequencies missed the measured ones by 13% in the median and were mostly too high, most of all in the magnets Fe and FeSn, at 1.7 and 2.6 times the measured."}, "notes": ["BoltzTraP2 interpolated the bands from 3876 irreducible k-points. The sums over the Fermi surface are at 300 K, without spin–orbit coupling. The plasma frequency is Drude's, unscreened. All electrons are taken to have one mean free path λ, which isn't calculated. Correlations that make electrons heavier are left out.", "These are the figures of the magnetic order that is given, and can change much with that order.", "The remaining notes are on the crystal's structure and ground state.", "The magnetic orders were compared without spin–orbit coupling, which is strong on Rh, and can change which is lowest.", "r²SCAN can give a metal moments that are too large, or that the real one lacks, and can choose the wrong order."], "caution": "The crystal's structure or ground state is in some doubt; see the notes after the results.", "structure": {"cell": {"a": 3.879, "c": 15.49}, "sites": [["Rh", "1a", 0, 0, 0], ["Pt", "1c", 0.5, 0.5, 0], ["Pt", "1d", 0.5, 0.5, 0.5], ["Pt", "2h", 0.5, 0.5, 0.2522], ["Pt", "4i", 0, 0.5, 0.1276], ["Pt", "4i", 0, 0.5, 0.3758], ["Cu", "1b", 0, 0, 0.5], ["Cu", "2g", 0, 0, 0.2519]], "relaxed_in": "r²SCAN", "starting_structure": "a calculated one from the Alexandria database"}, "values": {"plasma_frequency_eV": 4.94, "rms_fermi_velocity_1e5_m_per_s": 3.71, "resistivity_times_mean_free_path_1e-16_ohm_m2": 8.48, "lowest_plasma_frequency_eV": 4.61, "highest_plasma_frequency_eV": 5.1, "resistivity_times_mean_free_path_along_best_axis_1e-16_ohm_m2": 7.96, "resistivity_times_mean_free_path_along_worst_axis_1e-16_ohm_m2": 9.76, "spin_polarisation_of_current_percent": 15}, "ground_state": {"method": "r²SCAN", "program": "dft", "energy_above_hull_meV_per_atom": 5, "magnetic_order": "ferromagnetic", "kind_of_order_is_decided_in_this_method": false}, "notes_on_the_results": {"notes": ["The plasma frequency is 5.10 eV in the ab plane and 4.61 along c, with a root mean square of 4.94.", "The resistivity times λ is 7.96 × 10⁻¹⁶ Ω m² in the ab plane and 9.76 along c, with a harmonic mean of 8.48.", "The mean plasma frequency is 3.74 eV for the majority spin and 3.23 eV for the minority spin, which add in squares. In these sums the two spins have 0.43 and 0.56 states per eV and atom, with root-mean-square velocities of 4.24 and 3.23 × 10⁵ m/s. With one relaxation time, the current's spin polarisation is 15%, in favour of the majority spin.", "The remaining notes are on the crystal's structure and ground state.", "The magnetic order is undecided, since the lowest states are too close to rank with confidence."]}, "run_times": {"this_property": ["r²SCAN single point with band energies, 36 runs (16 atoms, 1,152 k-points, spin-polarised): from 46 s (bands at 160 k-points) to 4.3 min (bands at 277 k-points) on 16 vCPUs, summing to 82 min.", "BoltzTraP2, band interpolation and Boltzmann transport, 5 runs (16 atoms): from 10 s (28 bands, 44 irreducible k-points) to 37 s (29 bands, 1,467 irreducible k-points) on 4 vCPUs (AMD EPYC), summing to 88 s.", "BoltzTraP2, band interpolation and Boltzmann transport (16 atoms, 29 bands, 3,876 irreducible k-points): 1.8 min on 32 vCPUs (Intel Xeon).", "Together these used 23 vCPU-hours."]}}